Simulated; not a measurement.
{"formula": "CaLa2Cu", "space_group": "Cmcm", "property": "optical response and colour of a metal", "method": {"name": "r²SCAN", "program": "our DFT code", "known_error": "In our tests on 21 metals, its reflectance near 633 nm missed the measured one by 4 percentage points in the median, but by 19 to 28 in copper, TiN and AuAl₂, and in an earlier test by 38 in VN."}, "notes": ["The spectrum is that of independent particles, without local fields or spin–orbit coupling. The free electrons' damping isn't calculated, but taken as 0.1 eV. The transitions between bands are smeared by 0.1 eV, and their lifetimes, which would smooth peaks and dips, are left out.", "A reflectance is a flat surface's at normal incidence, and the colour is that of its mirror reflection in daylight. They and ε are means over polarisations. The film is free-standing and has that mean ε, and the sunlight is AM1.5G. The sphere is far smaller than the wavelength, and a value for a range is a mean over photon energy.", "r²SCAN puts the filled d bands of Cu too high, so any transitions from them begin too low, in a true metal by some tenths of an eV. r²SCAN misplaces the f levels of La, so the transitions from or to them are unreliable.", "The lowest plasmon is taken as the first energy at which ε₁ rises through zero with an ε₂ under 2, or under 5 if that zero is sharp. The strongest peak of energy loss can lie far higher. Over 8 eV ε₁ often grazes zero, so the plasmon can be many eV wide, and another zero could have counted. Its energy hasn't been tested against measurement."], "values": {"unscreened_plasma_energy_of_free_electrons_eV": 2.46, "least_unscreened_plasma_energy_over_polarisations_eV": 2.03, "polarisation_of_plasmon_and_onset": "along c", "lowest_plasmon_eV": 10.62, "interband_onset_eV": null, "reflectance_percent": {"450 nm": 54, "550 nm": 65, "633 nm": 62, "650 nm": 62}, "permittivity_at_633_nm": {"ε1": -7.9, "ε2": 19}, "interband_ε2": {"0.5 eV": 62, "0.75 eV": 49, "1 eV": 37, "1.25 eV": 31, "1.5 eV": 27, "2 eV": 19, "3 eV": 6.5, "5 eV": 4.0}, "plasmonic_quality_−ε1/ε2_at_633_nm": 0.41, "colour_CIELAB": {"L*": 84, "a*": -4, "b*": 9, "C*": 10}, "sunlight_absorbed_by_an_opaque_piece_percent": 38, "daylight_through_a_10_nm_film_percent": 30, "width_of_hyperbolic_range_eV": 0.0, "absorption_of_a_small_sphere_in_water_um2_per_um3": {"400 to 700 nm": 26, "700 to 1350 nm": 5.1}, "mean_interband_ε2_from_800_to_2500_nm": 39}, "structure": {"cell": {"a": 5.06, "b": 12.254, "c": 8.078}, "sites": [["Ca", "4c", 0, 0.0453, 0.25], ["La", "8f", 0, 0.3477, 0.0346], ["Cu", "4c", 0, 0.7938, 0.25]], "relaxed_in": "r²SCAN", "starting_structure": "a calculated one from the Alexandria database"}, "ground_state": {"method": "r²SCAN", "program": "our DFT code", "energy_above_hull_meV_per_atom": 63, "magnetic_order": "none"}, "repeats": [{"of": "a metal's optical spectrum", "report": ["Where the record gives no value, any figure that this repeat has for it isn't a value either.", "Optical spectrum by independent particles, in VASP with r²SCAN, on the structure that r²SCAN relaxed in our DFT code, without local fields or spin–orbit coupling. It takes from our DFT code what the highest bands add to ε₁. The free electrons' damping isn't calculated, but taken as 0.1 eV. VASP smears the transitions by 0.25 eV, against 0.1 in our DFT code, so more of the lowest ones' absorption can show at 0.5 eV.", "The free electrons' plasma energy is 2.41 eV (2.5 along a, 1.9 along b and 2.8 along c). The plasmon is given for light polarised along c, where the crystal conducts best. With the other transitions, the lowest plasmon lies at 10.59 eV, where that polarisation's ε₁ rises through zero and ε₂, with the free electrons' part, is 0.37.", "The transitions between bands give a mean ε₂ of 69 at 0.5 eV, 38 at 1 eV, 18 at 2 eV, 6.8 at 3 eV and 4.1 at 5 eV. For light polarised along c, their ε₂ is already over 1 at 0.3 eV, the lowest energy that is looked at, so no onset is given. A clear window, in which it stays under 1 just above the plasmon, is looked for only where the plasmon lies under 5 eV.", "At 633 nm (1.96 eV) the mean ε is −8.2 + 18i, so that −ε₁/ε₂ is 0.45, and a flat surface reflects 62%, as a mean over polarisations. By axis it reflects 59% along a, 65% along b and 63% along c, a contrast of 5 points by the unrounded values.", "It reflects 54% at 450 nm, 63% at 550 nm and 62% at 650 nm. In daylight that is a lightness L* of 83, with a* = −3 (red is positive and green negative) and b* = 8 (yellow is positive and blue negative), for a chroma of 8.", "An opaque piece absorbs 39% of sunlight (AM1.5G), and a free film 10 nm thick, with its ε averaged over directions, would pass 30% of daylight.", "A sphere of it in water, far smaller than the wavelength, has a cross-section for absorption, in μm² for each μm³, of 25 from 400 to 700 nm and 5.1 from 700 to 1350 nm, as means over photon energy. It has no strong, clear peak between 0.5 and 5 eV, but rises to 123 by 5 eV. The sphere's plasmon needs ε₁ near −3.5 and a small ε₂.", "From 800 to 2500 nm the transitions between bands give a mean ε₂ of 40. Within that range their ε₂ is 69 at 0.5 eV, 48 at 0.75 eV, 38 at 1 eV, 31 at 1.25 eV and 27 at 1.5 eV.", "From 0.3 eV, the lowest energy that is looked at, to 1.13 eV, ε₁ is negative for one polarisation and positive for another, and that is the widest of several such stretches. But to count as hyperbolic it has to be larger in size than ε₂ in both, and no such range is 0.05 eV wide. Within that stretch it comes nearest at 0.48 eV, where ε is 2.7 + 66i along a, 18 + 74i along b and −23 + 91i along c.", "These values are from the mean of the spectra on several k-meshes, whose plasma energies are 2.4, 2.4 and 2.4 eV."]}], "notes_on_the_results": {"notes": ["The free electrons' plasma energy is 2.46 eV (2.5 along a, 2.0 along b and 2.8 along c). The plasmon is given for light polarised along c, where the crystal conducts best. With the transitions between bands, the lowest plasmon lies at 10.62 eV, where that polarisation's ε₁ rises through zero and ε₂, with the free electrons' part, is 0.34.", "Up to 8 eV, the mean ε₂ of the transitions between bands has a local peak of 8.4 at 3.8 eV. For light polarised along c, the ε₂ of the transitions between bands is already over 1 at 0.3 eV, the lowest energy that is looked at, so no onset is given. A clear window, in which it stays under 1 just above the plasmon, is looked for only where the plasmon lies under 5 eV.", "At 633 nm, depending on the polarisation, it reflects 58% along a, 65% along b and 63% along c, a contrast of 7 points.", "The absorption of a small sphere of it in water has no strong, clear peak between 0.5 and 5 eV, but rises to 127 μm² per μm³ by 5 eV. The sphere's plasmon needs ε₁ near −3.5 and a small ε₂.", "From 0.3 eV, the lowest energy that is looked at, to 1.15 eV, ε₁ is negative for one polarisation and positive for another, and that is the widest of several such stretches. But to count as hyperbolic it has to be larger in size than ε₂ in both, and no such range is 0.05 eV wide. Within that stretch it comes nearest at 0.68 eV, where ε is −4.4 + 48i along a, 16 + 57i along b and −21 + 60i along c."]}, "run_times": {"this_property": ["Our DFT code, r²SCAN single point with independent-particle optics (8 atoms, 240 k-points, 60-point k-mesh for the optics, 178 bands, k·p interpolation between the k-points): 3.2 min on 4 vCPUs (Intel Xeon)."]}}